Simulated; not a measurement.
{"formula": "BaY2CuO5", "space_group": "Pnma", "property": "electric field gradients and quadrupole couplings", "method": {"name": "r²SCAN+U (U = 3 eV on Cu)", "program": "dft", "known_error": "In our tests on 74 crystals, none a known magnet or with a U, 83 quadrupole couplings lay typically 10% from the measured ones, but small ones can be far off, and in four salts with nearly degenerate d orbitals Fe's Mössbauer splittings were mostly 1.6 to 3 times too large."}, "notes": ["The gradients are for atoms at rest. Vzz is the tensor's principal value of largest size. A coupling is the size of eQVzz/h, for the isotope's tabulated quadrupole moment Q (Stone, IAEA, INDC(NDS)-0833, 2021). A site's number counts its element's sites in the structure's order.", "The gradients are those of the magnetic state, whose order, uneven filling of the orbitals or slight distortion can give a site a gradient or an asymmetry that the structure's symmetry forbids. Where it makes a site's atoms differ, the largest is given. An NQR line leaves out the hyperfine field of that order, which would split it.", "The remaining notes are on the crystal's structure and ground state.", "In our tests on ten oxides and oxychlorides of divalent Cu, the gap in r²SCAN with a U missed measured ones by 0.4 eV on average, and was from 1.0 too narrow to 0.4 too wide.", "r²SCAN+U can choose the wrong magnetic order, or give one to a crystal that really has none."], "caution": "The crystal's structure or ground state is in some doubt; see the notes after the results.", "values": {"sites": {"Ba": {"Vzz_1e21_V_per_m2": 11.4, "asymmetry": 0.01, "isotope": "137Ba", "quadrupole_coupling_size_MHz": 64.8, "highest_NQR_line_MHz": 32.4}, "Y1": {"Vzz_1e21_V_per_m2": -3.47, "asymmetry": 0.39}, "Y2": {"Vzz_1e21_V_per_m2": -4.58, "asymmetry": 0.01}, "Cu": {"Vzz_1e21_V_per_m2": -13.5, "asymmetry": 0.02, "Vzz_axis": "at 82° to its shortest bond (to O)", "isotope": "63Cu", "quadrupole_coupling_size_MHz": 71.6, "highest_NQR_line_MHz": 35.8}, "O1": {"Vzz_1e21_V_per_m2": 1.89, "asymmetry": 0.3, "isotope": "17O", "quadrupole_coupling_size_MHz": 1.17, "highest_NQR_line_MHz": 0.345}, "O2": {"Vzz_1e21_V_per_m2": 4.74, "asymmetry": 0.36, "isotope": "17O", "quadrupole_coupling_size_MHz": 2.93, "highest_NQR_line_MHz": 0.86}, "O3": {"Vzz_1e21_V_per_m2": 4.76, "asymmetry": 0.3, "isotope": "17O", "quadrupole_coupling_size_MHz": 2.95, "highest_NQR_line_MHz": 0.869}}}, "structure": {"cell": {"a": 12.169, "b": 5.665, "c": 7.154}, "sites": [["Ba", "4c", 0.0952, 0.25, 0.0694], ["Y", "4c", 0.212, 0.25, 0.6155], ["Y", "4c", 0.426, 0.25, 0.8962], ["Cu", "4c", 0.34, 0.25, 0.2856], ["O", "4c", 0.4, 0.25, 0.5815], ["O", "8d", 0.0677, 0.507, 0.6644], ["O", "8d", 0.2279, 0.0046, 0.3557]], "relaxed_in": "r²SCAN+U (U = 3 eV on Cu)", "starting_structure": "a measured one from the Crystallography Open Database"}, "ground_state": {"method": "r²SCAN+U", "program": "dft", "energy_above_hull_meV_per_atom": 0, "magnetic_order": "antiferromagnetic"}, "notes_on_the_results": {"notes": ["Among the atoms of Cu, Vzz lies along 2 different directions.", "By Löwdin's projections, Cu's d orbitals hold 9.31 electrons, and dxy + dx²−y² − (dxz + dyz)/2 − dz² is −0.57, with z along the axis of Vzz. These counts move charge from anions to cations, so they compare only between sites with like neighbours, and to about 0.03 electron. A positive imbalance makes Vzz more positive, but uneven p orbitals, which aren't counted, often outweigh it.", "The remaining notes are on the crystal's structure and ground state.", "The electrons with a U may settle in several states, and this is the lowest that a search found in this cell."]}, "run_times": {"this_property": ["r²SCAN+U single point with electric field gradients (72 atoms, 48 k-points, spin-polarised): 2.5 min on 16 vCPUs (AMD EPYC).", "r²SCAN+U single point (72 atoms, 48 k-points, spin-polarised): 3.8 min on 16 vCPUs (AMD EPYC).", "Together these used 1.7 vCPU-hours."]}}